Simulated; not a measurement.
{"formula": "Zn2SnSiAs4", "space_group": "I-4", "property": "Bader charges", "method": {"name": "r²SCAN, with Bader's analysis of the density", "program": "our DFT code", "known_error": "In our tests on over 100 crystals, our DFT code's and VASP's mean charges of an element differed by 0.01 e in the median, and by about 0.3 e at most, in perchlorates, where our DFT code's match a calculation with all the electrons."}, "notes": ["A Bader charge is not an oxidation state: in a salt it's usually smaller, and in an alloy it also counts how the atoms share the space.", "Our own script averages the atoms' charges, and gives any maximum of the density on a bond between two like atoms of a non-metal or metalloid to those atoms.", "The values leave out spin–orbit coupling."], "structure": {"cell": {"a": 5.731, "c": 11.359}, "sites": [["Zn", "2a", 0, 0, 0], ["Zn", "2c", 0, 0.5, 0.25], ["Sn", "2b", 0, 0, 0.5], ["Si", "2d", 0, 0.5, 0.75], ["As", "8g", 0.2298, 0.2454, 0.8672]], "relaxed_in": "r²SCAN", "starting_structure": "a calculated one from the Open Quantum Materials Database"}, "values": {"mean_charges_e": {"Zn": 0.59, "Sn": 0.83, "Si": 1.27, "As": -0.82}, "mean_basin_volumes_Å3": {"Zn": 16.0, "Sn": 24.2, "Si": 14.1, "As": 29.1}}, "ground_state": {"method": "r²SCAN", "program": "our DFT code", "energy_above_hull_meV_per_atom": 7, "magnetic_order": "none"}, "notes_on_the_results": {"notes": ["The remaining notes are on the crystal's structure and ground state.", "At its size, the gap in r²SCAN is typically 20 to 40% too narrow, by our tests, and can be under half the real one."]}, "run_times": {"this_property": ["Our DFT code, r²SCAN single point with Bader charges (8 atoms, 200 k-points): 37 s on 4 vCPUs (AMD EPYC)."]}}